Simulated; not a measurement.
{"fragment": "SiBrI3", "formula": "SiBrI3", "face": "tetragonal MoSi₂(110)", "about": "Part of a network of reactions for the thermal atomic layer deposition of MoSi2 on itself. The slab was cut from the crystal at rev-vdW-DF2's lattice (a = 3.215, c = 7.867 Å), and is 6.8 Å thick, with its lowest 50% of atoms held and Mo and Si outermost. In rev-vdW-DF2 its surface energy is 8% above that of the lowest face that was tried, (112), at chemical potentials midway between those of the film's equilibria with its two neighbouring solids. In rev-vdW-DF2's tests of this slab with Cl, CO and an adatom, a finer k-mesh than the energies' moved an energy of adsorption by up to 0.005 eV (0.2%), a wider cell (where the site was the same) by 0.007 eV (0.3%), and more held layers by 0.04 eV (2.1%), where the percentages are of those energies' mean size. The film is taken to be this form of the crystal, though it may grow in another, or be amorphous.", "method": "Plane-wave PAW DFT. rev-vdW-DF2 made the structures and vibrations, from starts that learned potentials proposed, and r²SCAN+rVV10, optB88-vdW and RPBE are single points on those structures. optB88-vdW is close kin to rev-vdW-DF2, so their agreement shows little, and RPBE has no dispersion, so it binds large fragments too weakly. A star marks what is adsorbed. Each fragment is alone in its cell on a clean face, where a film that grows is crowded and rough. Energies are electronic, with no zero-point energy unless they say so. The slab is Mo28Si56, with its lowest 42 atoms held, in a cell of 1.25 nm² by 25 Å, with a dipole correction. Its k-mesh is 2×2 shifted for structures and 3×3 for energies, which are extrapolated from a Gaussian smearing of 0.2 eV. Each energy had a search for lower electronic states. rev-vdW-DF2's also tested for a magnet, and the other methods have spin only where it found one. Free molecules and solids were relaxed in rev-vdW-DF2 too, in cells and meshes of their own, and each method has one cutoff for them and the slab. Atoms count as bonded within 1.22 times the sum of their covalent radii plus 0.1 Å, and hollows of different stacking aren't told apart. Wavenumbers are with the slab held still, so by the reduced mass the stretch of a bond to one of its atoms is too low, by up to about half where that atom is much the lighter.", "search": "The learned potential PET-MAD relaxed 112 starts, which were made by bringing the free molecule down onto the face, and as that could put its centre on the slab, 72 more that were docked. It then tried 96 changes to the lowest. Another learned potential relaxed 144 more starts. DFT relaxed 2 of the proposed structures.", "known_errors": ["Against 9 binding energies of H, O and small molecules on Ru, Rh and Ir, derived from measurements, the mean absolute error was 0.33 eV (29% of the mean size) in rev-vdW-DF2, 0.49 (43%) in r²SCAN+rVV10, 0.33 (29%) in optB88-vdW and 0.29 (25%) in RPBE. In rev-vdW-DF2, all of them were too strong. RPBE's error is mostly that of NH₃ and two alkanes, which it binds too weakly or not at all. In rev-vdW-DF2, 7 differences between them of over 0.2 eV (0.61 on average) were 25% off, and 100% had the right sign. So rev-vdW-DF2 missed our pass mark (0.2 eV and 25%, with differences under 50% off and 85% right in sign). Trends between faces are barely tested. No measured case had a halogen, a precursor or a large ligand, or was on Mo or a compound.", "A random 75 early fragments were searched again, about three times as hard and from another seed. In rev-vdW-DF2 that found a state over 0.1 eV lower (3% of a mean formation energy) in 6 of them, by at most 0.8 eV. The larger ones among them had had about 50 to 65 starts on PET-MAD, where later ones have 112."], "first_starts_that_became_something_else_on_PET-MAD": {"SiBrI2* + I*": 1}, "adsorption_energy_eV": {"reaction": "SiBrI3(g) → SiBrI3*", "rev-vdW-DF2": -3.18, "r²SCAN+rVV10": -3.04, "optB88-vdW": -3.19, "RPBE": -1.46, "range": "1.73 eV, 64% of their mean size (0.15 eV without RPBE)", "signs": "agree"}, "formation_energy_eV": {"reaction": "HBr(g) + SiH4(g) + 3 HI(g) → SiBrI3* + 4 H2(g)", "rev-vdW-DF2": -5.92, "r²SCAN+rVV10": -5.88, "optB88-vdW": -6.01, "RPBE": -3.85, "range": "2.16 eV, 40% of their mean size (0.13 eV without RPBE)", "signs": "agree"}, "desorption": {"about": "Whole, by detailed balance with an ideal gas, assuming that every collision sticks with no barrier, on 15 sites a nm². It may react sooner. The adsorbate's atoms vibrate harmonically on a rigid slab, with imaginary modes and those under 50 cm⁻¹ raised to that, which understates the entropy of what is loosely bound.", "°C": [200, 300, 400], "rev-vdW-DF2_zero_point_change_on_adsorbing_eV": -0.0, "free_energy_of_adsorption_at_10_Pa_eV": {"rev-vdW-DF2": [-1.81, -1.53, -1.26], "r²SCAN+rVV10": [-1.66, -1.39, -1.12], "optB88-vdW": [-1.82, -1.54, -1.27], "RPBE": [-0.08, 0.19, 0.46]}, "log10_rate_constant_per_s": {"rev-vdW-DF2": [-15.7, -9.9, -6.0], "r²SCAN+rVV10": [-14.2, -8.7, -4.9], "optB88-vdW": [-15.8, -10.0, -6.0], "RPBE": [2.7, 5.2, 6.9], "range": [18.5, 15.2, 12.9], "range_without_RPBE": [1.6, 1.3, 1.1]}}, "in_rev-vdW-DF2": {"bonded": "Si to 1 Si; I to 1 Mo (×3)", "bonds_to_the_slab_Å": {"Si2–Si(s)": [2.61], "I3–Mo(s)": [2.84], "I4–Mo(s)": [2.82], "I5–Mo(s)": [2.82]}, "own_bonds_Å": {"Br1–Si2": 2.32, "Si2–I3": 2.74, "Si2–I4": 2.73, "Si2–I5": 2.73}, "bader_charge_e": -0.62, "bader_charges_e": {"Br1": -0.61, "Si2": 0.99, "I3": -0.34, "I4": -0.33, "I5": -0.33}, "work_function_eV": {"clean": 4.45, "with_it": 5.02}, "d_band_centre_of_the_bonded_atoms_when_clean_eV": -0.11, "largest_move_of_a_slab_atom_Å": 0.28, "wavenumbers_cm-1": "26 27 31 41 44 75 78 87 102 113 115 125 227 234 359", "poses_and_their_eV_above_it_on_the_structures_mesh": [["Si to 1 Si; I to 1 Mo (×3)", 0.0], ["Br to 1 Mo; Si to 1 Si; I to 1 Mo (×2)", 0.16]], "structure_Å": "Br1 0.00 0.00 5.20; Si2 0.01 -0.01 2.89; I3 2.70 -0.52 2.79; I4 -1.73 -2.11 2.77; I5 -0.82 2.59 2.76; Si(s) -0.03 0.00 0.28; Mo(s) 2.61 -0.50 -0.04; Mo(s) -1.74 -2.01 -0.05; Mo(s) -0.86 2.52 -0.06"}, "run_times": ["a search for a fragment's poses with the learned potential PET-MAD (89 atoms): 644 s on 16 vCPUs (AMD EPYC).", "relaxations with a learned potential, and not DFT (89 atoms): 29 s on one shared H100.", "rev-vdW-DF2 relaxation of a slab, 3 runs (84 to 89 atoms): 23 to 134 s each on 16 vCPUs (AMD EPYC, Intel Xeon).", "rev-vdW-DF2 single point on a slab, with a search for lower electronic states, 3 runs (84 to 89 atoms): 23 to 816 s each on 16 vCPUs (AMD EPYC, Intel Xeon).", "r²SCAN+rVV10 single point on a slab, with a search for lower electronic states, 2 runs (84 to 89 atoms): 89 to 209 s each on 16 vCPUs (AMD EPYC, Intel Xeon).", "optB88-vdW single point on a slab, with a search for lower electronic states, 2 runs (84 to 89 atoms): 34 to 143 s each on 16 vCPUs (AMD EPYC, Intel Xeon).", "RPBE single point on a slab, with a search for lower electronic states, 2 runs (84 to 89 atoms): 37 to 73 s each on 16 vCPUs (AMD EPYC, Intel Xeon).", "rev-vdW-DF2 force constants of an adsorbate by finite differences in the DFT code (89 atoms): 1,001 s on 16 vCPUs (Intel Xeon)."]}